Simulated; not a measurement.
{"formula": "C8H12Cu2O8P2", "space_group": "P2_1/c", "property": "electric field gradients and quadrupole couplings", "method": {"name": "r²SCAN+rVV10", "program": "dft", "known_error": "In our tests on 74 crystals, none a known magnet or with a U, 83 quadrupole couplings lay typically 10% from the measured ones, but small ones can be far off, and in four salts with nearly degenerate d orbitals Fe's Mössbauer splittings were mostly 1.6 to 3 times too large."}, "notes": ["The gradients are for atoms at rest. Vzz is the tensor's principal value of largest size. A coupling is the size of eQVzz/h, for the isotope's tabulated quadrupole moment Q (Stone, IAEA, INDC(NDS)-0833, 2021). A site's number counts its element's sites in the structure's order.", "The gradients are those of the magnetic state, whose order, uneven filling of the orbitals or slight distortion can give a site a gradient or an asymmetry that the structure's symmetry forbids. Where it makes a site's atoms differ, the largest is given. An NQR line leaves out the hyperfine field of that order, which would split it.", "Our tests had no ²H. Where water or a CH₃, NH₃ or NH₄ group turns, a measured coupling is an average, and can be far smaller.", "The remaining notes are on the crystal's structure and ground state.", "r²SCAN binds monovalent Cu in oxides too weakly against divalent Cu and the metal, by about 0.1 eV for each Cu atom in our test against measurement. So it makes Cu₂O unstable against CuO and Cu, though the real one is stable.", "Without a U, the gap in r²SCAN+rVV10 of a compound with moments on an open d shell can be several times too narrow.", "r²SCAN+rVV10 can choose the wrong magnetic order, or give one to a crystal that really has none."], "caution": "Some of these results are doubtful; see the notes after them.", "structure": {"cell": {"a": 10.708, "b": 7.489, "c": 7.328, "beta": 93.03}, "sites": [["Cu", "4e", 0.0349, 0.1884, 0.0663], ["H", "4e", 0.1786, 0.0739, 0.3057], ["H", "4e", 0.1728, 0.5604, 0.6412], ["H", "4e", 0.3052, 0.0644, 0.8515], ["H", "4e", 0.3149, 0.6697, 0.3324], ["H", "4e", 0.3779, 0.2596, 0.5984], ["H", "4e", 0.4523, 0.6984, 0.6141], ["C", "4e", 0.3029, 0.5462, 0.2536], ["C", "4e", 0.4033, 0.5238, 0.1205], ["C", "4e", 0.4313, 0.1457, 0.5545], ["C", "4e", 0.4728, 0.6691, 0.0636], ["P", "4e", 0.1444, 0.5462, 0.1563], ["O", "4e", 0.0598, 0.506, 0.3146], ["O", "4e", 0.1193, 0.7281, 0.0645], ["O", "4e", 0.1318, 0.1046, 0.5138], ["O", "4e", 0.1884, 0.0663, 0.1718]], "relaxed_in": "r²SCAN+rVV10", "starting_structure": "a measured one from the Crystallography Open Database"}, "values": {"sites": {"Cu": {"Vzz_1e21_V_per_m2": -12.9, "asymmetry": 0.36, "Vzz_axis": "at 82° to its shortest bond (to O)", "isotope": "63Cu", "quadrupole_coupling_size_MHz": 68.9, "highest_NQR_line_MHz": 35.2}, "H1": {"Vzz_1e21_V_per_m2": 2.9, "asymmetry": 0.12, "isotope": "2H", "quadrupole_coupling_size_MHz": 0.2, "highest_NQR_line_MHz": 0.156}, "H2": {"Vzz_1e21_V_per_m2": 3.19, "asymmetry": 0.09, "isotope": "2H", "quadrupole_coupling_size_MHz": 0.221, "highest_NQR_line_MHz": 0.17}, "H3": {"Vzz_1e21_V_per_m2": 2.7, "asymmetry": 0.03, "isotope": "2H", "quadrupole_coupling_size_MHz": 0.187, "highest_NQR_line_MHz": 0.141}, "H4": {"Vzz_1e21_V_per_m2": 2.72, "asymmetry": 0.03, "isotope": "2H", "quadrupole_coupling_size_MHz": 0.188, "highest_NQR_line_MHz": 0.142}, "H5": {"Vzz_1e21_V_per_m2": 2.78, "asymmetry": 0.08, "isotope": "2H", "quadrupole_coupling_size_MHz": 0.192, "highest_NQR_line_MHz": 0.148}, "H6": {"Vzz_1e21_V_per_m2": 2.85, "asymmetry": 0.07, "isotope": "2H", "quadrupole_coupling_size_MHz": 0.197, "highest_NQR_line_MHz": 0.151}, "C1": {"Vzz_1e21_V_per_m2": -0.49, "asymmetry": 0.69}, "C2": {"Vzz_1e21_V_per_m2": 2.47, "asymmetry": 0.63}, "C3": {"Vzz_1e21_V_per_m2": 2.85, "asymmetry": 0.08}, "C4": {"Vzz_1e21_V_per_m2": 2.73, "asymmetry": 0.21}, "P": {"Vzz_1e21_V_per_m2": -2.39, "asymmetry": 0.02}, "O1": {"Vzz_1e21_V_per_m2": 9.14, "asymmetry": 0.74, "isotope": "17O", "quadrupole_coupling_size_MHz": 5.66, "highest_NQR_line_MHz": 1.56}, "O2": {"Vzz_1e21_V_per_m2": 8.7, "asymmetry": 0.49, "isotope": "17O", "quadrupole_coupling_size_MHz": 5.39, "highest_NQR_line_MHz": 1.55}, "O3": {"Vzz_1e21_V_per_m2": 8.72, "asymmetry": 0.84, "isotope": "17O", "quadrupole_coupling_size_MHz": 5.4, "highest_NQR_line_MHz": 1.46}, "O4": {"Vzz_1e21_V_per_m2": -10.4, "asymmetry": 0.86, "isotope": "17O", "quadrupole_coupling_size_MHz": 6.42, "highest_NQR_line_MHz": 1.74}}}, "ground_state": {"method": "r²SCAN+rVV10", "program": "dft", "energy_above_hull_meV_per_atom": 118, "magnetic_order": "ferrimagnetic", "kind_of_order_is_decided_in_this_method": false}, "notes_on_the_results": {"notes": ["By Löwdin's projections, Cu's d orbitals hold 9.26 electrons, and dxy + dx²−y² − (dxz + dyz)/2 − dz² is −0.64, with z along the axis of Vzz. These counts move charge from anions to cations, so they compare only between sites with like neighbours, and to about 0.03 electron. A positive imbalance makes Vzz more positive, but uneven p orbitals, which aren't counted, often outweigh it.", "Where the asymmetry is near 1, Vzz's sign and axis say little.", "The remaining notes are on the crystal's structure and ground state.", "The magnetic order is undecided, since the lowest states are too close to rank with confidence.", "The gap depends on the order: in r²SCAN+rVV10 and on the same k-points, another state, with opposed spins and no net moment, has a gap that is 0.07 eV wider."]}, "run_times": {"this_property": ["r²SCAN+rVV10 single point with electric field gradients (64 atoms, 72 k-points, spin-polarised): 2.5 min on 16 vCPUs (AMD EPYC).", "r²SCAN+rVV10 single point (64 atoms, 72 k-points, spin-polarised): 3.4 min on 16 vCPUs (AMD EPYC).", "Together these used 94 vCPU-minutes."]}}